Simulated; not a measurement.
{"formula": "Sb2Se", "space_group": "P1", "property": "band gap", "method": {"name": "HSE06, without phonons or spin–orbit coupling, but for the values that name the coupling", "program": "dft", "known_error": "In our tests on 27 semiconductors to which it gave under 1 eV, HSE06 missed the measured gap by 0.2 eV on average."}, "notes": ["HSE06's band edges were sought on its k-mesh, at points where the ground state's bands lie at or near their edges, and where its own levels pointed to a narrower gap. So a place that symmetry doesn't fix is usually taken from those bands, and is only rough.", "The change that spin–orbit coupling makes to the gap is from HSE06 made self-consistent with it.", "In our tests on 16 gaps under 4 eV, HSE06 with the coupling was 0.2 eV narrower than measured on average, and it can be 1 eV narrower in an ionic crystal.", "Coordinates of k are in the reciprocal axes of the conventional cell."], "caution": "The crystal's structure or ground state is in some doubt; see the notes after the results.", "structure": {"cell": {"a": 4.593, "b": 6.267, "c": 7.783, "alpha": 66.85, "beta": 88.97, "gamma": 68.53}, "sites": [["Sb", "1a", 0, 0, 0], ["Sb", "1a", 0.0513, 0.8876, 0.5707], ["Sb", "1a", 0.3702, 0.0735, 0.2515], ["Sb", "1a", 0.8495, 0.5962, 0.278], ["Se", "1a", 0.2242, 0.4416, 0.5849], ["Se", "1a", 0.4572, 0.7296, 0.8675]], "relaxed_in": "r²SCAN+rVV10", "starting_structure": "a calculated one from the Alexandria database"}, "values": {"band_gap_eV": 0.71, "gap_type": "indirect", "valence_top_at": "near k = (−0.17, 0.33, 0.72)", "conduction_bottom_at": "zone-boundary point k = (0.5, 0, 0)", "least_direct_gap_eV": 0.9, "least_direct_gap_at": "zone-boundary point k = (0.5, 0, 0)", "band_gap_with_spin_orbit_eV": 0.64, "least_direct_gap_with_spin_orbit_eV": 0.82}, "ground_state": {"method": "r²SCAN+rVV10", "program": "dft", "energy_above_hull_meV_per_atom": 98, "band_gap_eV": 0.53, "band_gap_with_spin_orbit_eV": 0.48, "magnetic_order": "none"}, "notes_on_the_results": {"notes": ["The remaining notes are on the crystal's structure and ground state.", "Another structure of this formula, one built by analogy with a form of Sb₂Te, in space group P-3m1, lies 76 meV per atom below the crystal."]}, "run_times": {"this_property": ["HSE06 single point with band energies, 2 runs (6 atoms): 16 s (24 k-points, bands at 1 k-point) and 66 s (90 k-points, bands at 9 k-points) on 16 vCPUs (Intel Xeon).", "HSE06+SOC single point with band energies (6 atoms, 24 k-points, bands at 1 k-point): 89 s on 16 vCPUs (Intel Xeon).", "Together these used 46 vCPU-minutes."]}}